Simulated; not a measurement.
{"formula": "BaSn2IF5", "space_group": "Pmma", "property": "effective masses", "method": {"name": "r²SCAN without spin–orbit coupling or phonons, as the bare bands' conductivity masses, averaged over each edge's carriers at 300 K", "program": "The DFT code and BoltzTraP2 26.3.1", "known_error": "In our tests against HSE06 with spin–orbit coupling, r²SCAN's mean masses were 8% off for the electrons of 12 semiconductors and 13% off for the holes of nine, which were mostly too light."}, "notes": ["The layers lie in the ab plane.", "A carrier's mass is the harmonic mean over directions.", "The distance to the next band is the least at one k-point, among the states within 0.1 eV of the edge.", "Spin–orbit coupling on its heavy atoms can change the masses markedly.", "Values are capped at 50 mₑ. A heavier mass is only rough, and the interpolation's noise can make it far too light.", "The remaining notes are on the crystal's structure and ground state.", "The gap of a halide in r²SCAN is typically 25 to 35% too narrow, by our tests.", "With spin–orbit coupling a gap in r²SCAN is usually too narrow, so it needn't be nearer the real one than the gap without."], "structure": {"cell": {"a": 9.259, "b": 4.251, "c": 9.384}, "sites": [["Ba", "2e", 0.25, 0, 0.0307], ["Sn", "4j", 0.0386, 0.5, 0.7084], ["I", "2e", 0.25, 0, 0.4233], ["F", "2f", 0.25, 0.5, 0.8372], ["F", "4i", 0.0597, 0, 0.8096], ["F", "4j", 0.0975, 0.5, 0.1159]], "relaxed_in": "r²SCAN", "starting_structure": "a calculated one from the Open Quantum Materials Database"}, "values": {"electron_mass_mₑ": 0.51, "electron_masses_by_direction_mₑ": {"along a": 0.33, "along b": 0.53, "along c": 1.1}, "electron_mass_within_layers_mₑ": 0.4, "electron_density_of_states_mass_mₑ": 0.55, "effective_density_of_conduction_states_at_300_K_per_cm3": 1e+19, "conduction_bottom_at": "Γ", "distance_to_the_next_conduction_band_eV": 0.24, "hole_mass_mₑ": 1.0, "hole_masses_by_direction_mₑ": {"along a": 0.55, "along b": 0.9, "along c": "over 50"}, "hole_mass_within_layers_mₑ": 0.68, "hole_density_of_states_mass_mₑ": 1.6, "effective_density_of_valence_states_at_300_K_per_cm3": 5.3e+19, "valence_top_at": "Γ", "distance_to_the_next_valence_band_eV": 0.27}, "ground_state": {"method": "r²SCAN", "program": "dft", "energy_above_hull_meV_per_atom": 0, "magnetic_order": "none"}, "notes_on_the_results": {"notes": ["Holes, whose edge lies at Γ: 0.55 mₑ along a, 0.90 along b and 52 along c, with a harmonic mean of 1.02. Within the layers the mass runs from 0.55 mₑ along a to 0.90 along b, with a harmonic mean of 0.68. Their density-of-states mass, with all bands and valleys, is 1.65 mₑ. At the edge's own wavevector, the next band lies 0.35 eV lower. Among the states within 0.1 eV of the edge, that vertical distance falls to about 0.27 eV."]}, "run_times": {"this_property": ["r²SCAN single point with band energies, 6 runs (18 atoms, 24 k-points): from 10 s (bands at 39 k-points) to 32 s (bands at 320 k-points) on 16 vCPUs (AMD EPYC), summing to 2.1 min.", "BoltzTraP2, band interpolation and Boltzmann transport (18 atoms, 6 bands, 544 irreducible k-points): 12 s on 4 vCPUs (Intel Xeon).", "Together these used 35 vCPU-minutes."]}}